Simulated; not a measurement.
{"material": "amorphous SiO₂/largely crystalline HfO₂ with an oxide layer of 75% V and 25% Tc", "family": "dipole layers between amorphous silica and largely crystalline hafnia", "design": {"dopant": "Tc", "codopant": "V", "share": 75}, "added_cations_1e14_per_cm2": {"Tc": 1.81, "V": 5.44}, "method": "Learned potentials made this structure. NEP89 quenched the two films, and PET-MAD relaxed them, and then, with every mass set to 25 u, melted the middle of the stack at 5000 K, held it at 3200 K for 4.5 ps, cooled it to 1400 K in 9 ps and then to 100 K, and relaxed it. r²SCAN at 500 eV (PAW, Γ point, dipole correction) then relaxed it for up to 12 steps, towards 0.12 eV/Å. Atoms tagged 0 stayed where the potentials put them, and those tagged 2 moved as one body. The undoped stacks' and crystalline oxides' values were calculated beforehand in the DFT code, with the same PAW files. A threshold shift is the vacuum step of a blank, which is the same stack with a layer of HfO₂, less this stack's. In trials with Tc alone, no chain of bonds joined the silica to the hafnia in 8 of 11 cells. The shift of such a cell is that of two separate faces with the oxide between them, and not of a bonded gate stack.", "check_against_measurements": "This method missed its check: for six elements, differences between mean shifts were 0.32 V off, where 0.25 was allowed and predicting no change gives 0.44. That supports a large change's direction, and not its size. The other quantities are unchecked. No measured shift was compared for Tc. No measured shift was compared for V.", "limits": "There is no silicon channel, gate metal or fixed charge, and the layer was put at the interface by hand. The potentials have no explicit long-range electrostatics. PET-MAD's energies favour large dipoles more than r²SCAN's do, so it probably exaggerates differences between layers. The slab's free faces can set its gap. The melt's height is fixed by an assumed volume for each oxide, which the added thickness mostly repeats.", "note": "This is one small glass. Its step scatters from glass to glass by 0.6 to 1.2 V, depending on the layer, so only the mean of many is a prediction. A state's shares are as the DFT code divides it among the atoms, and another division would give other shares.", "zero_of_the_shifts": "The blank only adds HfO₂ to HfO₂, which should shift nothing, yet its vacuum step lies 0.26 ± 0.05 V from that of the stack with no layer, for an unknown cause. So the zero of these shifts is unsure by about that much, and those from the blank were mostly more negative than the measured ones. This layer's mean shift is negative from the blank and positive from the stack with no layer, so the calculation doesn't show which way it moves a threshold.", "left_out_of_the_mean_because": "the gap was under 0.2 eV", "r2SCAN": {"vacuum_step_hafnia_less_silica_eV": 1.487, "slab_gap_eV": 0.045, "highest_filled_state_shares": {"Si": 0.0, "O": 0.95, "Hf": 0.05, "V": 0.0, "Tc": 0.0}, "lowest_empty_state_shares": {"Si": 0.01, "O": 0.49, "Hf": 0.03, "V": 0.0, "Tc": 0.47}, "threshold_shift_V": -1.884, "largest_force_left_eV_per_angstrom": 1.014, "dopants": {"Tc": {"effective_coordination_number": 3.88, "oxygen_bond_angstrom": 1.717, "share_of_its_oxygens_on_Si": 0.25, "share_of_its_oxygens_on_Hf": 0.62}, "V": {"effective_coordination_number": 3.79, "oxygen_bond_angstrom": 1.73, "share_of_its_oxygens_on_Si": 0.09, "share_of_its_oxygens_on_Hf": 0.68}}, "Si_O_Si_bridges": 44, "oxygens_on_one_Si": 8, "O_O_bonds": 0}, "structure_from_the_learned_potentials": {"cell_angstrom": [10.5, 10.5, 32.0], "elements": "Si O O Si Si Si Si O O Si Si O Si O O O O O O Si O O Si O O O O Si O Si O Si O O O O O O Si O O O Si O Si O Si Si O Si O Si Si O O Si O O O O O O O Si O Si O O O O O O O O O O Hf O O O O O O Hf Hf O Hf Hf Hf Hf O Hf O O Hf Hf Hf O O O O O O Hf Hf O O O O O O O Hf O O Hf O O O O O Hf O Hf O O O O O O O Hf O Hf O Hf Hf O O O Hf O Hf Hf O O O V V O Tc O O O Tc V O O V O O V O O V O O O O O O O O O", "tags": "111001111100101010001101100110101000101010111000011100101001101101110101111211211211111112111211211121221121112122111221211122121221121121112211111111111111111111111111111111", "positions_angstrom": [[1.703, 9.998, 12.708], [4.788, 5.117, 10.683], [5.461, 9.594, 12.936], [3.596, 3.694, 6.884], [5.059, 10.08, 8.704], [5.376, 6.204, 11.704], [10.087, 4.896, 13.315], [1.001, 8.958, 11.68], [10.283, 2.23, 14.801], [9.151, 6.905, 15.021], [6.963, 6.134, 8.472], [6.933, 4.547, 8.762], [9.958, 9.233, 11.221], [4.485, 0.013, 5.494], [4.88, 5.951, 13.261], [4.47, 0.942, 8.008], [2.075, 0.811, 11.828], [0.477, 1.61, 8.151], [4.698, 9.013, 7.556], [1.615, 8.083, 7.343], [5.38, 5.388, 19.802], [10.344, 5.84, 9.577], [4.222, 6.594, 6.837], [0.528, 0.747, 17.042], [8.46, 1.472, 12.734], [10.227, 4.294, 7.494], [6.672, 10.283, 8.871], [5.402, 9.081, 11.421], [2.252, 2.965, 13.324], [5.058, 1.201, 6.491], [4.71, 7.616, 11.352], [3.952, 9.093, 6.093], [9.948, 10.324, 10.003], [4.401, 7.62, 5.556], [2.312, 8.982, 6.134], [0.42, 6.954, 7.271], [6.996, 2.132, 14.96], [8.428, 6.353, 7.769], [4.625, 3.619, 10.011], [5.656, 6.439, 7.58], [9.232, 7.831, 10.807], [4.059, 3.789, 8.432], [3.045, 2.035, 12.301], [3.623, 2.772, 10.974], [7.547, 3.371, 9.681], [4.502, 2.638, 6.04], [7.608, 0.792, 7.972], [0.862, 3.185, 7.968], [8.03, 2.126, 8.843], [7.658, 7.59, 10.946], [9.196, 9.589, 12.64], [0.041, 4.42, 10.318], [9.959, 5.845, 8.01], [2.048, 3.235, 6.868], [8.782, 3.901, 13.613], [10.395, 0.1, 8.405], [6.905, 7.242, 9.575], [1.39, 3.783, 9.395], [3.802, 5.15, 6.236], [4.589, 9.875, 10.245], [4.195, 1.277, 13.208], [8.996, 0.065, 7.543], [8.845, 0.191, 15.163], [4.317, 10.26, 13.815], [0.916, 9.347, 8.144], [9.737, 9.752, 14.172], [6.108, 2.932, 10.356], [6.997, 9.019, 11.221], [6.688, 1.162, 6.656], [0.323, 4.639, 11.885], [2.917, 7.122, 7.752], [8.99, 3.78, 10.361], [3.866, 0.134, 22.363], [1.358, 3.855, 22.004], [9.337, 10.08, 21.793], [6.808, 0.401, 26.506], [4.97, 1.839, 15.81], [10.192, 6.968, 19.526], [8.738, 6.178, 24.866], [4.962, 3.399, 14.237], [3.601, 5.791, 21.326], [10.002, 4.137, 24.125], [3.098, 5.041, 15.362], [8.116, 3.761, 21.007], [9.089, 10.24, 17.444], [3.715, 3.307, 19.837], [3.235, 1.585, 20.859], [5.7, 6.57, 21.533], [0.205, 2.578, 23.071], [5.336, 5.978, 25.376], [9.248, 7.672, 22.663], [5.766, 2.517, 23.328], [7.43, 6.733, 20.581], [3.649, 9.569, 25.334], [5.762, 10.087, 21.707], [10.418, 6.066, 23.49], [7.675, 7.756, 24.16], [3.995, 2.75, 22.289], [6.62, 4.124, 22.178], [4.78, 8.299, 20.848], [6.721, 4.979, 26.35], [9.412, 6.354, 13.51], [0.441, 7.679, 24.63], [5.568, 10.02, 25.316], [2.787, 7.94, 21.19], [7.538, 7.051, 15.241], [7.482, 2.844, 24.416], [6.158, 6.387, 23.539], [4.615, 0.564, 19.841], [3.553, 7.812, 23.022], [2.06, 2.641, 24.251], [1.133, 9.022, 21.909], [2.813, 0.713, 24.078], [6.134, 8.048, 25.486], [8.209, 8.436, 17.493], [0.442, 0.02, 20.705], [6.894, 8.55, 22.374], [6.454, 0.433, 23.698], [4.694, 4.265, 24.352], [9.535, 1.484, 18.865], [3.582, 6.709, 25.878], [2.906, 4.206, 23.286], [9.503, 5.182, 21.618], [5.938, 4.408, 18.198], [8.617, 9.435, 24.777], [9.961, 0.969, 24.221], [0.511, 3.505, 17.168], [8.973, 2.565, 26.455], [3.115, 2.328, 15.988], [1.909, 5.804, 23.843], [4.529, 1.455, 24.902], [1.523, 3.182, 15.173], [6.38, 1.56, 21.429], [8.25, 1.094, 25.336], [9.333, 2.379, 21.626], [10.261, 9.425, 23.578], [8.375, 4.22, 25.551], [1.562, 1.604, 19.499], [1.523, 1.126, 22.105], [7.549, 5.663, 17.842], [2.532, 7.837, 24.634], [1.527, 9.768, 24.382], [6.421, 1.23, 19.256], [8.435, 8.436, 20.768], [5.444, 2.406, 17.624], [1.104, 6.536, 21.598], [1.943, 9.46, 19.688], [0.477, 1.971, 18.171], [7.152, 7.19, 16.992], [2.998, 9.391, 13.458], [4.681, 5.016, 14.78], [7.397, 0.573, 17.631], [9.45, 4.425, 19.154], [9.673, 5.991, 16.29], [8.588, 2.152, 14.244], [3.409, 4.936, 19.596], [1.564, 4.763, 19.564], [2.382, 7.087, 19.226], [1.053, 8.131, 18.807], [9.86, 9.396, 19.269], [7.11, 9.882, 20.102], [0.308, 5.572, 20.467], [5.62, 7.539, 17.206], [9.835, 8.372, 15.011], [9.35, 4.609, 17.436], [0.719, 10.366, 13.944], [0.685, 4.813, 14.454], [0.93, 8.384, 17.241], [5.836, 5.026, 16.059], [7.061, 3.18, 19.375], [8.409, 3.491, 16.78], [3.9, 4.978, 17.965], [7.008, 6.369, 11.854], [4.745, 10.436, 15.348]]}, "structure_after_r2SCAN": {"cell_angstrom": [10.5, 10.5, 32.0], "elements": "Si O O Si Si Si Si O O Si Si O Si O O O O O O Si O O Si O O O O Si O Si O Si O O O O O O Si O O O Si O Si O Si Si O Si O Si Si O O Si O O O O O O O Si O Si O O O O O O O O O O Hf O O O O O O Hf Hf O Hf Hf Hf Hf O Hf O O Hf Hf Hf O O O O O O Hf Hf O O O O O O O Hf O O Hf O O O O O Hf O Hf O O O O O O O Hf O Hf O Hf Hf O O O Hf O Hf Hf O O O V V O Tc O O O Tc V O O V O O V O O V O O O O O O O O O", "tags": "111001111100101010001101100110101000101010111000011100101001101101110101111211211211111112111211211121221121112122111221211122121221121121112211111111111111111111111111111111", "positions_angstrom": [[1.624, 10.492, 12.728], [4.948, 5.304, 10.41], [5.178, 9.585, 12.958], [3.596, 3.694, 6.884], [5.059, 10.08, 8.704], [5.281, 6.3, 11.618], [10.26, 5.181, 13.281], [0.933, 9.295, 11.863], [10.064, 2.776, 14.9], [9.472, 7.5, 14.817], [6.963, 6.134, 8.472], [6.933, 4.547, 8.762], [9.894, 9.43, 11.308], [4.485, 0.013, 5.494], [4.477, 5.734, 12.964], [4.47, 0.942, 8.008], [2.147, 1.122, 11.686], [0.477, 1.61, 8.151], [4.698, 9.013, 7.556], [1.615, 8.083, 7.343], [5.413, 6.647, 19.571], [10.337, 5.874, 9.576], [4.222, 6.594, 6.837], [0.567, 1.743, 16.902], [8.396, 1.862, 12.701], [10.227, 4.294, 7.494], [6.672, 10.283, 8.871], [5.257, 9.153, 11.434], [2.365, 3.019, 13.5], [5.058, 1.201, 6.491], [4.567, 7.69, 11.309], [3.952, 9.093, 6.093], [9.932, 10.384, 9.986], [4.401, 7.62, 5.556], [2.312, 8.982, 6.134], [0.42, 6.954, 7.271], [7.076, 2.645, 15.051], [8.428, 6.353, 7.769], [4.685, 3.746, 9.966], [5.656, 6.439, 7.58], [9.169, 7.992, 10.98], [4.059, 3.789, 8.432], [3.13, 2.289, 12.28], [3.603, 3.195, 11.032], [7.566, 3.379, 9.687], [4.502, 2.638, 6.04], [7.608, 0.792, 7.972], [0.862, 3.185, 7.968], [8.03, 2.126, 8.843], [7.59, 7.703, 11.031], [9.059, 9.98, 12.608], [0.067, 4.454, 10.315], [9.959, 5.845, 8.01], [2.048, 3.235, 6.868], [8.768, 4.383, 13.44], [10.395, 0.1, 8.405], [6.982, 7.203, 9.63], [1.39, 3.783, 9.395], [3.802, 5.15, 6.236], [4.517, 9.947, 10.221], [4.416, 1.53, 12.93], [8.996, 0.065, 7.543], [8.808, 0.618, 15.173], [4.344, 10.66, 13.827], [0.916, 9.347, 8.144], [9.702, 10.288, 14.086], [6.117, 2.982, 10.379], [6.855, 9.105, 11.241], [6.688, 1.162, 6.656], [0.413, 4.748, 11.854], [2.917, 7.122, 7.752], [9.014, 3.803, 10.363], [3.909, 1.339, 22.231], [1.376, 5.111, 21.873], [9.478, 11.259, 21.645], [6.861, 1.649, 26.397], [5.272, 2.122, 16.233], [10.372, 8.01, 19.369], [8.791, 7.426, 24.757], [5.014, 3.552, 14.599], [3.724, 6.934, 21.255], [10.055, 5.385, 24.016], [3.034, 5.164, 15.432], [8.128, 5.192, 20.888], [8.891, 11.238, 17.385], [3.766, 4.536, 19.744], [3.286, 2.831, 20.761], [5.79, 7.592, 21.454], [0.203, 3.812, 22.928], [5.389, 7.226, 25.267], [9.327, 8.899, 22.564], [5.79, 3.76, 23.257], [7.558, 7.822, 20.53], [3.702, 10.817, 25.225], [5.793, 11.26, 21.604], [10.471, 7.305, 23.412], [7.728, 9.004, 24.051], [4.01, 3.942, 22.22], [6.527, 5.473, 21.984], [4.921, 9.441, 20.746], [6.774, 6.227, 26.241], [9.753, 6.701, 13.418], [0.494, 8.927, 24.521], [5.621, 11.268, 25.207], [2.961, 9.069, 21.094], [7.871, 7.814, 14.975], [7.535, 4.092, 24.307], [6.249, 7.628, 23.447], [4.674, 1.795, 19.704], [3.675, 9.014, 22.947], [2.113, 3.889, 24.142], [1.311, 10.158, 21.872], [2.866, 1.961, 23.97], [6.187, 9.296, 25.377], [8.27, 9.385, 17.341], [0.632, 1.006, 20.606], [7.015, 9.807, 22.259], [6.507, 1.681, 23.59], [4.747, 5.513, 24.244], [9.299, 2.515, 18.597], [3.635, 7.957, 25.769], [2.95, 5.452, 23.192], [9.617, 6.452, 21.513], [5.916, 5.546, 18.047], [8.67, 10.683, 24.668], [10.014, 2.217, 24.112], [0.617, 4.338, 17.117], [9.026, 3.813, 26.346], [3.314, 2.573, 16.144], [1.962, 7.052, 23.734], [4.582, 2.703, 24.793], [1.621, 3.249, 15.34], [6.347, 2.775, 21.34], [8.304, 2.342, 25.228], [9.213, 3.765, 21.585], [10.322, 10.665, 23.502], [8.428, 5.468, 25.442], [1.492, 2.653, 19.401], [1.54, 2.345, 21.953], [7.636, 6.6, 17.541], [2.585, 9.085, 24.525], [1.58, 11.016, 24.273], [6.496, 2.482, 19.27], [8.475, 9.608, 20.723], [5.474, 3.558, 17.629], [1.255, 7.733, 21.514], [2.068, 10.473, 19.535], [0.379, 2.924, 18.107], [7.336, 8.104, 16.669], [2.813, 10.058, 13.736], [4.544, 5.191, 14.689], [7.008, 1.447, 17.419], [9.513, 5.433, 19.03], [9.96, 6.743, 16.169], [8.535, 2.712, 14.131], [3.439, 6.177, 19.412], [1.621, 5.822, 19.428], [2.561, 8.094, 19.153], [1.191, 9.126, 18.668], [9.936, 10.488, 19.1], [7.217, 11.113, 19.998], [0.51, 6.699, 20.443], [5.767, 8.328, 16.778], [10.253, 8.901, 14.714], [9.454, 5.476, 17.33], [0.527, 11.18, 13.719], [0.743, 4.871, 14.454], [1.098, 9.316, 17.099], [5.688, 5.895, 15.703], [7.08, 4.44, 19.305], [8.479, 4.377, 16.683], [3.903, 6.113, 17.775], [6.868, 6.551, 11.998], [4.964, 10.88, 15.271]]}, "run_times": ["melt and quench of 2 cells with the learned potential PET-MAD, 64 runs (174 atoms): 2,580 to 5,944 s each on 4 vCPUs (AMD EPYC, Intel Xeon).", "r²SCAN relaxation, 127 runs (174 atoms): 127 to 1,290 s each on 16 vCPUs (AMD EPYC, Intel Xeon).", "HSE06 single point, 4 runs (174 atoms): 1,443 to 2,003 s each on 16 vCPUs (Intel Xeon)."]}